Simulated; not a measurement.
{"material": "amorphous SiO₂/largely crystalline HfO₂ with an oxide layer of 75% W and 25% Y", "family": "dipole layers between amorphous silica and largely crystalline hafnia", "design": {"dopant": "Y", "codopant": "W", "share": 75}, "added_cations_1e14_per_cm2": {"W": 5.44, "Y": 1.81}, "method": "Learned potentials made this structure. NEP89 quenched the two films, and PET-MAD relaxed them, and then, with every mass set to 25 u, melted the middle of the stack at 5000 K, held it at 3200 K for 4.5 ps, cooled it to 1400 K in 9 ps and then to 100 K, and relaxed it. r²SCAN at 500 eV (PAW, Γ point, dipole correction) then relaxed it for up to 12 steps, towards 0.12 eV/Å. Atoms tagged 0 stayed where the potentials put them, and those tagged 2 moved as one body. The undoped stacks' and crystalline oxides' values were calculated beforehand in the DFT code, with the same PAW files. A threshold shift is the vacuum step of a blank, which is the same stack with a layer of HfO₂, less this stack's.", "check_against_measurements": "This method missed its check: for six elements, differences between mean shifts were 0.32 V off, where 0.25 was allowed and predicting no change gives 0.44. That supports a large change's direction, and not its size. The other quantities are unchecked. No measured shift was compared for W. Measured with Y alone, in other stacks: −0.14 V for 0.1 nm of its oxide, and −0.22 V for 0.7 nm (Zheng et al., IEEE Transactions on Electron Devices, 2022).", "limits": "There is no silicon channel, gate metal or fixed charge, and the layer was put at the interface by hand. The potentials have no explicit long-range electrostatics. PET-MAD's energies favour large dipoles more than r²SCAN's do, so it probably exaggerates differences between layers. The slab's free faces can set its gap. The melt's height is fixed by an assumed volume for each oxide, which the added thickness mostly repeats.", "note": "This is one small glass. Its step scatters from glass to glass by 0.6 to 1.2 V, depending on the layer, so only the mean of many is a prediction. A state's shares are as the DFT code divides it among the atoms, and another division would give other shares.", "zero_of_the_shifts": "The blank only adds HfO₂ to HfO₂, which should shift nothing, yet its vacuum step lies 0.26 ± 0.05 V from that of the stack with no layer, for an unknown cause. So the zero of these shifts is unsure by about that much, and those from the blank were mostly more negative than the measured ones. This layer's mean shift is negative from the blank and positive from the stack with no layer, so the calculation doesn't show which way it moves a threshold.", "threshold_shift_of_all_cells_V": {"mean": -0.235, "standard_error": 0.076, "cells": 127, "mean_from_the_stack_with_no_layer": 0.027}, "r2SCAN": {"vacuum_step_hafnia_less_silica_eV": -1.784, "slab_gap_eV": 2.839, "highest_filled_state_shares": {"O": 0.98, "Si": 0.0, "Hf": 0.0, "Y": 0.0, "W": 0.02}, "lowest_empty_state_shares": {"O": 0.4, "Si": 0.01, "Hf": 0.03, "Y": 0.01, "W": 0.56}, "threshold_shift_V": 0.73, "largest_force_left_eV_per_angstrom": 0.113, "dopants": {"W": {"effective_coordination_number": 4.26, "oxygen_bond_angstrom": 1.809, "share_of_its_oxygens_on_Si": 0.12, "share_of_its_oxygens_on_Hf": 0.29}, "Y": {"effective_coordination_number": 5.22, "oxygen_bond_angstrom": 2.281, "share_of_its_oxygens_on_Si": 0.17, "share_of_its_oxygens_on_Hf": 0.33}}, "Si_O_Si_bridges": 46, "oxygens_on_one_Si": 4, "O_O_bonds": 0}, "structure_from_the_learned_potentials": {"cell_angstrom": [10.5, 10.5, 30.0], "elements": "O Si O O O Si Si Si Si O O Si O O Si O O Si O O O Si O O O O O Si Si Si O O O O O Si O Si O Si O O O Si Si O O O Si Si O O Si O Si O O O O O O Si O O Si O O O O O O Si Hf O O Hf O Hf O Hf O O Hf O Hf O O O O O Hf Hf Hf O O Hf O O O Hf O Hf O Hf O O O O Hf Hf Hf Hf O Hf O O O Hf O O O O O Hf O Hf O O O O Hf O O O O Hf O O O O O Hf O O O O O Y O W O O W O O W O O O O O O O O O O O W O O W Y W", "tags": "00010110100001111010110111100011010001011100000110011110100001100101011122221121112222111111222122112222111122111222211221212211111221112122221111111111111111111111111111111", "positions_angstrom": [[9.705, 2.914, 5.096], [5.353, 4.503, 6.507], [2.316, 9.972, 5.621], [6.189, 3.522, 10.359], [0.91, 6.389, 7.437], [9.311, 5.943, 12.607], [5.431, 8.848, 10.688], [0.956, 6.766, 5.838], [1.492, 7.116, 11.389], [6.154, 0.969, 7.702], [7.594, 1.298, 5.534], [10.492, 2.656, 8.246], [0.578, 3.699, 7.151], [4.408, 7.926, 11.474], [4.851, 2.687, 10.706], [1.541, 7.325, 9.795], [2.135, 10.094, 10.085], [9.18, 1.547, 5.873], [5.029, 10.302, 10.102], [6.654, 5.392, 6.128], [0.982, 3.708, 11.517], [2.113, 9.986, 11.715], [1.204, 1.643, 8.624], [0.89, 0.397, 12.214], [8.462, 7.957, 10.237], [5.262, 1.896, 12.08], [0.051, 6.658, 11.871], [7.882, 5.614, 7.133], [3.874, 9.891, 6.158], [2.011, 6.292, 8.622], [6.641, 9.075, 11.773], [6.583, 6.057, 9.959], [5.508, 2.968, 5.99], [2.516, 5.885, 11.771], [10.183, 0.298, 5.523], [0.75, 9.684, 6.086], [4.953, 0.424, 5.455], [7.305, 7.362, 9.273], [9.308, 1.839, 7.471], [2.295, 4.461, 10.954], [10.084, 0.087, 9.948], [3.636, 3.643, 11.163], [0.666, 5.363, 5.014], [6.073, 1.426, 6.137], [3.725, 6.947, 6.32], [9.153, 5.271, 6.288], [5.13, 4.514, 8.128], [2.122, 4.856, 9.374], [9.912, 3.399, 11.157], [10.303, 4.247, 5.83], [4.221, 5.457, 5.862], [9.87, 3.364, 9.543], [0.957, 0.086, 9.06], [9.072, 9.724, 12.192], [6.345, 4.637, 9.234], [3.804, 10.355, 7.722], [9.396, 1.96, 11.722], [2.442, 7.147, 5.384], [4.506, 8.368, 6.083], [0.769, 9.697, 7.72], [0.193, 8.203, 5.62], [8.132, 8.483, 11.759], [6.054, 8.354, 9.237], [7.91, 7.113, 7.784], [4.909, 0.551, 8.671], [1.912, 8.438, 12.21], [7.689, 4.542, 8.354], [4.376, 1.957, 9.345], [3.37, 6.848, 7.916], [3.427, 0.029, 12.477], [8.979, 4.596, 11.74], [9.924, 0.433, 11.54], [0.91, 6.573, 24.547], [0.901, 2.571, 22.979], [0.909, 5.096, 23.163], [4.408, 1.319, 24.56], [1.206, 8.873, 19.218], [2.689, 10.363, 19.514], [2.659, 5.423, 24.979], [0.86, 2.222, 20.878], [4.343, 4.174, 19.414], [7.893, 0.902, 19.252], [6.157, 3.982, 23.453], [6.159, 0.171, 24.986], [0.906, 1.316, 24.559], [7.905, 10.35, 23.165], [4.569, 1.254, 19.077], [2.602, 3.756, 21.329], [2.654, 9.054, 21.355], [8.919, 2.845, 15.497], [6.28, 4.932, 19.06], [4.472, 2.537, 20.803], [7.908, 6.572, 24.55], [4.404, 7.82, 22.972], [0.908, 10.351, 23.158], [9.608, 4.662, 19.412], [2.656, 2.613, 24.934], [7.903, 2.572, 22.974], [7.775, 8.902, 19.303], [9.566, 10.22, 19.455], [6.16, 7.862, 24.927], [7.907, 1.321, 24.558], [4.408, 10.347, 23.171], [2.658, 3.981, 23.458], [9.631, 3.683, 21.273], [4.387, 9.097, 19.41], [2.772, 1.289, 20.971], [7.822, 3.579, 19.271], [6.157, 9.234, 23.455], [9.657, 9.237, 23.444], [6.166, 10.296, 19.531], [2.395, 4.913, 19.627], [6.146, 6.71, 17.79], [4.408, 6.567, 24.554], [2.651, 7.865, 24.925], [9.65, 2.617, 24.936], [7.903, 7.822, 22.965], [1.058, 7.76, 20.795], [2.86, 6.566, 20.662], [9.659, 5.427, 24.977], [4.407, 5.096, 23.164], [0.842, 0.819, 19.436], [9.658, 7.868, 24.915], [4.417, 7.792, 20.899], [4.404, 2.568, 22.974], [2.656, 9.233, 23.45], [7.462, 5.115, 15.462], [3.081, 3.198, 16.393], [0.512, 6.011, 20.008], [6.093, 1.196, 21.066], [7.713, 7.636, 20.806], [9.659, 0.173, 24.975], [6.158, 5.421, 24.978], [9.66, 8.687, 21.123], [6.161, 9.007, 21.325], [7.848, 2.286, 20.85], [2.653, 0.17, 24.978], [5.876, 6.514, 20.49], [7.907, 5.1, 23.162], [0.91, 7.822, 22.961], [6.154, 2.613, 24.929], [9.656, 3.984, 23.458], [6.174, 3.746, 21.263], [0.694, 4.324, 15.847], [4.413, 5.422, 16.132], [7.81, 8.213, 16.059], [5.938, 9.913, 17.406], [4.131, 6.976, 13.48], [9.297, 4.985, 17.428], [6.237, 8.197, 16.7], [5.366, 2.754, 14.824], [2.275, 5.658, 17.698], [1.114, 9.973, 16.584], [9.577, 1.115, 21.106], [2.534, 5.798, 14.569], [4.143, 1.407, 13.521], [9.67, 5.452, 14.094], [8.206, 6.032, 19.809], [2.674, 0.188, 17.451], [1.455, 8.36, 16.081], [8.207, 7.136, 12.682], [5.422, 5.278, 13.781], [0.902, 3.535, 19.283], [9.997, 10.09, 17.487], [0.966, 0.404, 15.158], [4.416, 0.439, 14.994], [5.168, 7.969, 15.28], [5.74, 4.45, 15.401], [5.962, 3.75, 17.248], [2.83, 2.459, 13.709], [2.428, 4.844, 16.093], [4.566, 1.607, 16.88], [9.281, 4.49, 15.679]]}, "structure_after_r2SCAN": {"cell_angstrom": [10.5, 10.5, 30.0], "elements": "O Si O O O Si Si Si Si O O Si O O Si O O Si O O O Si O O O O O Si Si Si O O O O O Si O Si O Si O O O Si Si O O O Si Si O O Si O Si O O O O O O Si O O Si O O O O O O Si Hf O O Hf O Hf O Hf O O Hf O Hf O O O O O Hf Hf Hf O O Hf O O O Hf O Hf O Hf O O O O Hf Hf Hf Hf O Hf O O O Hf O O O O O Hf O Hf O O O O Hf O O O O Hf O O O O O Hf O O O O O Y O W O O W O O W O O O O O O O O O O O W O O W Y W", "tags": "00010110100001111010110111100011010001011100000110011110100001100101011122221121112222111111222122112222111122111222211221212211111221112122221111111111111111111111111111111", "positions_angstrom": [[9.705, 2.914, 5.096], [5.353, 4.503, 6.507], [2.316, 9.972, 5.621], [6.185, 3.545, 10.361], [0.91, 6.389, 7.437], [9.284, 5.976, 12.527], [5.401, 8.84, 10.644], [0.956, 6.766, 5.838], [1.481, 7.129, 11.362], [6.154, 0.969, 7.702], [7.594, 1.298, 5.534], [10.492, 2.656, 8.246], [0.578, 3.699, 7.151], [4.382, 7.893, 11.402], [4.848, 2.701, 10.678], [1.546, 7.339, 9.774], [2.119, 10.085, 10.067], [9.18, 1.547, 5.873], [5.015, 10.306, 10.095], [6.654, 5.392, 6.128], [0.968, 3.708, 11.506], [2.096, 9.984, 11.691], [1.204, 1.643, 8.624], [0.872, 0.388, 12.196], [8.441, 8.009, 10.212], [5.266, 1.882, 12.027], [0.021, 6.69, 11.798], [7.882, 5.614, 7.133], [3.874, 9.891, 6.158], [2.011, 6.292, 8.622], [6.593, 9.07, 11.748], [6.586, 6.077, 9.948], [5.508, 2.968, 5.99], [2.49, 5.886, 11.737], [10.183, 0.298, 5.523], [0.75, 9.684, 6.086], [4.953, 0.424, 5.455], [7.297, 7.384, 9.254], [9.308, 1.839, 7.471], [2.279, 4.458, 10.935], [10.069, 0.104, 9.94], [3.627, 3.65, 11.138], [0.666, 5.363, 5.014], [6.073, 1.426, 6.137], [3.725, 6.947, 6.32], [9.153, 5.271, 6.288], [5.13, 4.514, 8.128], [2.104, 4.851, 9.358], [9.901, 3.412, 11.137], [10.303, 4.247, 5.83], [4.221, 5.457, 5.862], [9.863, 3.374, 9.528], [0.943, 0.089, 9.054], [9.022, 9.764, 12.179], [6.345, 4.653, 9.23], [3.804, 10.355, 7.722], [9.388, 1.982, 11.717], [2.442, 7.147, 5.384], [4.506, 8.368, 6.083], [0.769, 9.697, 7.72], [0.193, 8.203, 5.62], [8.098, 8.518, 11.731], [6.036, 8.361, 9.198], [7.91, 7.113, 7.784], [4.909, 0.551, 8.671], [1.897, 8.442, 12.195], [7.689, 4.542, 8.354], [4.376, 1.965, 9.324], [3.37, 6.848, 7.916], [3.428, 0.021, 12.412], [8.959, 4.624, 11.672], [9.906, 0.452, 11.531], [0.782, 6.666, 24.364], [0.773, 2.664, 22.796], [0.781, 5.189, 22.98], [4.28, 1.412, 24.376], [1.044, 8.968, 19.05], [2.566, 10.44, 19.354], [2.531, 5.516, 24.796], [0.745, 2.315, 20.7], [4.22, 4.244, 19.261], [7.766, 0.964, 19.092], [6.029, 4.075, 23.27], [6.032, 0.264, 24.802], [0.778, 1.409, 24.376], [7.778, 10.443, 22.982], [4.432, 1.296, 18.938], [2.473, 3.848, 21.153], [2.526, 9.144, 21.17], [8.951, 2.8, 15.311], [6.18, 4.984, 18.957], [4.343, 2.612, 20.628], [7.78, 6.665, 24.366], [4.276, 7.913, 22.788], [0.78, 10.444, 22.974], [9.507, 4.743, 19.253], [2.528, 2.706, 24.75], [7.775, 2.665, 22.79], [7.652, 8.957, 19.121], [9.459, 10.296, 19.277], [6.032, 7.955, 24.744], [7.779, 1.414, 24.374], [4.281, 10.44, 22.987], [2.53, 4.074, 23.274], [9.516, 3.762, 21.106], [4.258, 9.16, 19.229], [2.647, 1.377, 20.802], [7.736, 3.64, 19.109], [6.029, 9.327, 23.272], [9.529, 9.33, 23.26], [6.051, 10.366, 19.375], [2.284, 4.997, 19.448], [6.057, 6.746, 17.676], [4.28, 6.66, 24.371], [2.523, 7.958, 24.741], [9.522, 2.71, 24.752], [7.775, 7.915, 22.781], [0.932, 7.841, 20.615], [2.74, 6.668, 20.449], [9.531, 5.52, 24.794], [4.279, 5.189, 22.981], [0.729, 0.919, 19.248], [9.53, 7.96, 24.731], [4.297, 7.87, 20.718], [4.276, 2.661, 22.791], [2.528, 9.326, 23.266], [7.456, 5.031, 15.37], [3.056, 3.201, 16.304], [0.404, 6.095, 19.838], [5.971, 1.292, 20.898], [7.596, 7.715, 20.628], [9.531, 0.266, 24.792], [6.03, 5.514, 24.794], [9.532, 8.766, 20.952], [6.038, 9.097, 21.145], [7.741, 2.354, 20.677], [2.525, 0.263, 24.795], [5.764, 6.598, 20.35], [7.779, 5.192, 22.979], [0.782, 7.914, 22.778], [6.027, 2.706, 24.745], [9.528, 4.077, 23.275], [6.059, 3.845, 21.069], [0.696, 4.276, 15.692], [4.384, 5.402, 15.96], [7.779, 8.235, 15.993], [5.846, 9.954, 17.262], [4.156, 6.92, 13.379], [9.296, 4.971, 17.267], [6.189, 8.227, 16.584], [5.358, 2.692, 14.725], [2.219, 5.711, 17.511], [0.978, 10.05, 16.441], [9.467, 1.191, 20.927], [2.503, 5.777, 14.409], [4.143, 1.395, 13.462], [9.664, 5.487, 14.009], [8.093, 6.101, 19.653], [2.556, 0.225, 17.295], [1.277, 8.433, 15.932], [8.176, 7.157, 12.633], [5.434, 5.191, 13.658], [0.795, 3.617, 19.113], [9.839, 10.187, 17.313], [0.858, 0.479, 15.014], [4.354, 0.389, 14.922], [5.167, 7.967, 15.14], [5.733, 4.4, 15.294], [5.89, 3.76, 17.15], [2.82, 2.439, 13.63], [2.423, 4.841, 15.942], [4.508, 1.594, 16.754], [9.302, 4.444, 15.531]]}, "run_times": ["melt and quench of 2 cells with the learned potential PET-MAD, 64 runs (173 atoms): 2,105 to 6,368 s each on 4 vCPUs (AMD EPYC, Intel Xeon).", "r²SCAN relaxation, 128 runs (173 atoms): 142 to 796 s each on 16 vCPUs (AMD EPYC, Intel Xeon).", "HSE06 single point, 4 runs (173 atoms): 520 to 941 s each on 16 vCPUs (AMD EPYC, Intel Xeon)."]}